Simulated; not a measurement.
{"formula": "Ba2CaGaTe5", "space_group": "Cmc2_1", "property": "electric field gradients and quadrupole couplings", "method": {"name": "r²SCAN+rVV10", "program": "dft", "known_error": "In our tests on 74 crystals, none a known magnet or with a U, 83 quadrupole couplings lay typically 10% from the measured ones, but small ones can be far off, and in four salts with nearly degenerate d orbitals Fe's Mössbauer splittings were mostly 1.6 to 3 times too large."}, "notes": ["The gradients are for atoms at rest. Vzz is the tensor's principal value of largest size. A coupling is the size of eQVzz/h, for the isotope's tabulated quadrupole moment Q (Stone, IAEA, INDC(NDS)-0833, 2021). A site's number counts its element's sites in the structure's order.", "Spin–orbit coupling is left out, which can move the gradients at and beside Te. In our tests it moved some heavy elements' by next to nothing, and Bi's in Bi₂Se₃ by over half.", "The gradients are those of the magnetic state, whose order, uneven filling of the orbitals or slight distortion can give a site a gradient or an asymmetry that the structure's symmetry forbids. Where it makes a site's atoms differ, the largest is given. An NQR line leaves out the hyperfine field of that order, which would split it.", "The remaining notes are on the crystal's structure and ground state.", "A non-collinear magnetic order, of which none was calculated, may be lower.", "The ground state's band edges weren't searched for again with spin–orbit coupling, so its gap with that may be too wide. The ground state's two gaps alone don't show whether spin–orbit coupling has inverted the bands.", "Where the moments lie on non-metals, the gap in r²SCAN+rVV10 can be far narrower than a hybrid functional's.", "r²SCAN+rVV10 can choose the wrong magnetic order, or give one to a crystal that really has none."], "caution": "Some of these results are doubtful; see the notes after them.", "values": {"sites": {"Ba1": {"Vzz_1e21_V_per_m2": 4.79, "asymmetry": 0.27, "isotope": "137Ba", "quadrupole_coupling_size_MHz": 27.4, "highest_NQR_line_MHz": 13.8}, "Ba2": {"Vzz_1e21_V_per_m2": 7.61, "asymmetry": 0.26, "isotope": "137Ba", "quadrupole_coupling_size_MHz": 43.4, "highest_NQR_line_MHz": 22.0}, "Ca": {"Vzz_1e21_V_per_m2": -0.88, "asymmetry": 0.16, "isotope": "43Ca", "quadrupole_coupling_size_MHz": 0.864, "highest_NQR_line_MHz": 0.185}, "Ga": {"Vzz_1e21_V_per_m2": -2.17, "asymmetry": 0.41, "Vzz_axis": "at 18° to its shortest bond (to Te)", "isotope": "69Ga", "quadrupole_coupling_size_MHz": 8.96, "highest_NQR_line_MHz": 4.61}, "Te1": {"Vzz_1e21_V_per_m2": 39.6, "asymmetry": 0.9}, "Te2": {"Vzz_1e21_V_per_m2": 51.5, "asymmetry": 0.09}, "Te3": {"Vzz_1e21_V_per_m2": 34.3, "asymmetry": 0.1}, "Te4": {"Vzz_1e21_V_per_m2": 5.6, "asymmetry": 0.93}, "Te5": {"Vzz_1e21_V_per_m2": 42.0, "asymmetry": 0.65}}}, "structure": {"cell": {"a": 4.568, "b": 19.424, "c": 14.364}, "sites": [["Ba", "4a", 0, 0.1196, 0], ["Ba", "4a", 0, 0.1355, 0.3388], ["Ca", "4a", 0, 0.1814, 0.6651], ["Ga", "4a", 0, 0.4572, 0.2796], ["Te", "4a", 0, 0.0164, 0.6801], ["Te", "4a", 0, 0.3161, 0.0134], ["Te", "4a", 0, 0.3251, 0.3236], ["Te", "4a", 0, 0.338, 0.665], ["Te", "4a", 0, 0.5177, 0.4423]], "relaxed_in": "r²SCAN+rVV10", "starting_structure": "a calculated one from the Alexandria database"}, "ground_state": {"method": "r²SCAN+rVV10", "program": "dft", "energy_above_hull_meV_per_atom": 87, "magnetic_order": "antiferromagnetic"}, "notes_on_the_results": {"notes": ["By Löwdin's projections, Ga's p orbital along the axis of Vzz holds 0.65 electrons, and the two across it 0.63 each on average. These counts move charge from anions to cations, so they compare only between sites with like neighbours, and to about 0.03 electron. In our tests an imbalance of under 0.2 electron followed the gradient poorly.", "Where the asymmetry is near 1, Vzz's sign and axis say little.", "The remaining notes are on the crystal's structure and ground state.", "The crystal's relaxation moved far from the starting structure.", "In its magnetic order, a distortion shifts atoms by up to 0.01 Å, which is averaged out in the structure that is given."]}, "run_times": {"this_property": ["r²SCAN+rVV10 single point with electric field gradients (36 atoms, 80 k-points, spin-polarised): 19 min on 16 vCPUs (Intel Xeon).", "r²SCAN+rVV10 single point (36 atoms, 80 k-points, spin-polarised): 10 min on 16 vCPUs (AMD EPYC).", "Together these used 7.9 vCPU-hours."]}}